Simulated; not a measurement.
{"subject": "Segregation of Mo to the coincidence interface of Ru(0001) with two sheets of graphene", "series": ["Guests at the coincidence interface of Ru(0001) with two sheets of graphene, in which the guest changes", "Mo at the interfaces of Ru (hcp), in which the other material or the faces that meet changes"], "method": "Plane-wave PAW r²SCAN+rVV10, at a cutoff of 450 eV, with no spin–orbit coupling, zero-point energy or entropy. The periodic cell has 155 sites and one guest for every 0.82 nm² of the interface, 9.7 Å from its images. Its size is fixed, and its second interface, whose atoms are held, is 15.4 Å away across the Ru. The learned potential PET-MAD proposed forms at the interface from 25 starts. r²SCAN+rVV10 relaxed 7 of those forms, mostly the likeliest to be lowest. The perfect crystal, in a cell of 96 sites, was searched likewise. The starts had the guest both on sites and in holes, and an atom that it replaces goes to the perfect crystal. A guest beside a vacancy wasn't tried, and a large one may lie lower there. Nor was it tried on the sites of the C or inside that, where it may lie lower. Relaxations ran to 0.015 eV/Å, looser than the program's default, on 6 k-points with a Gaussian smearing of 0.25 eV. Each energy is a single point on 31 k-points, at a smearing of 0.15 eV, with a search for lower electronic states, extrapolated to no smearing. In those the program solves a few k-points and interpolates to the rest, which isn't its default, and the search's trials take a coarser mesh. The other cells' meshes are about as dense. The other methods are such single points on r²SCAN+rVV10's lowest structures, scaled to their own volume of Ru: rev-vdW-DF2 (390 eV, lengths × 1.0054) and RPBE+D4 (390 eV, lengths × 1.0022). Neighbours are an element's atoms up to 1.25 times as far as its nearest. A segregation energy is a form's energy less that of the guest's lowest form in the perfect crystal, so a negative one means that the interface binds it. Whether the guest would dissolve or precipitate isn't tested.", "known_errors": "In our tests on 6 cases at interfaces, twice the area moved the lowest segregation energy by 0.04 eV on average (8% of the mean size, and at most 0.11 eV), and the change in the work of separation by 0.07 eV on average (8% of the mean size, and at most 0.18 eV). Harder searches on other potentials found a form over 0.05 eV lower, in the bulk or at the interface, in none of 20 random cases, and on the faces in 4 of 20. None of those tests had a compound wire or SiO2. ", "lab_check": "Too few measurements could be compared to pass or fail our segregation energies at interfaces. Against the only one, a loosely measured enthalpy at Al's interface with Al₂O₃, r²SCAN bound the guest too weakly, by 57% of the measured size.", "clean_interface": {"method": "r²SCAN+rVV10", "surface_cells_of_wire_and_partner": [13, 16], "angle_between_their_shortest_lattice_vectors_deg": 13.9, "wire_strain_percent": 0, "partner_principal_strains_percent": [-1.0, -1.0], "wire_thickness_A": 15.4, "partner_thickness_A": 6.3, "wire_atoms_in_a_full_layer": 13, "wire_atoms_added_at_the_interface": 0, "wires_outer_layers": [{"atoms": 13, "spacing_from_the_partners_first_layer_A": 2.46}], "pairs_across_the_interface": {"Ru-C": {"shortest_A": 2.22, "within_2.66_A": {"pairs_per_nm2": 19.5, "mean_A": 2.38}}}, "work_of_separation_J_m2": 0.72, "work_of_parting_one_layer_within_the_wire_J_m2": 6.76, "found_by": "learned potentials' searches over translations and the number of the wire's atoms, with the lowest forms relaxed in r²SCAN+rVV10. The orientation and termination were chosen, and the interface was kept sharp."}, "doubts": ["Some of these results are doubtful; see the notes after them."], "in_the_perfect_crystal": [{"form": "in place of Ru", "r²SCAN+rVV10": {"site_without_the_guest": {"neighbours": "12 Ru at a mean 2.66 Å", "Voronoi_volume_A3": 13.4}, "guest_to_neighbours_A": {"Ru": [2.64, 2.64, 2.64, 2.64, 2.64, 2.64, 2.71, 2.71, 2.71, 2.71, 2.71, 2.71]}, "guest_Voronoi_volume_A3": 13.6, "largest_move_of_the_host_A": 0.02, "guest_Bader_charge_e": 0.85, "guest_Hirshfeld_moment_muB": 0.0}, "rev-vdW-DF2": {"guest_Hirshfeld_moment_muB": 0.0}, "RPBE+D4": {"guest_Hirshfeld_moment_muB": 0.0}}], "at_the_interface": [{"form": "in place of Ru, 3.3 Å from the plane", "such_places_per_nm2": 1.22, "r²SCAN+rVV10": {"site_without_the_guest": {"neighbours": "12 Ru at a mean 2.65 Å", "Voronoi_volume_A3": 13.2}, "guest_to_neighbours_A": {"Ru": [2.57, 2.58, 2.58, 2.66, 2.66, 2.66, 2.71, 2.71, 2.71, 2.71, 2.71, 2.71]}, "guest_Voronoi_volume_A3": 13.4, "largest_move_of_the_host_A": 0.03, "guest_Bader_charge_e": 0.92, "guest_Hirshfeld_moment_muB": 0.0, "segregation_energy_eV": -0.37}, "rev-vdW-DF2": {"guest_Hirshfeld_moment_muB": 0.0}, "RPBE+D4": {"guest_Hirshfeld_moment_muB": 0.0}}, {"form": "in place of Ru, 3.3 Å from the plane", "such_places_per_nm2": 3.66, "r²SCAN+rVV10": {"site_without_the_guest": {"neighbours": "12 Ru at a mean 2.65 Å", "Voronoi_volume_A3": 13.2}, "guest_to_neighbours_A": {"Ru": [2.57, 2.58, 2.6, 2.67, 2.67, 2.67, 2.7, 2.71, 2.71, 2.71, 2.71, 2.71]}, "guest_Voronoi_volume_A3": 13.4, "largest_move_of_the_host_A": 0.06, "guest_Bader_charge_e": 0.92, "guest_Hirshfeld_moment_muB": 0.0, "segregation_energy_eV": -0.36}}, {"form": "in place of Ru, 3.3 Å from the plane", "such_places_per_nm2": 3.66, "r²SCAN+rVV10": {"site_without_the_guest": {"neighbours": "12 Ru at a mean 2.65 Å", "Voronoi_volume_A3": 13.2}, "guest_to_neighbours_A": {"Ru": [2.56, 2.56, 2.61, 2.66, 2.67, 2.67, 2.7, 2.71, 2.71, 2.71, 2.71, 2.71]}, "guest_Voronoi_volume_A3": 13.3, "largest_move_of_the_host_A": 0.05, "guest_Bader_charge_e": 0.91, "guest_Hirshfeld_moment_muB": 0.0, "segregation_energy_eV": -0.32}}, {"form": "in place of Ru, 3.3 Å from the plane", "such_places_per_nm2": 3.66, "r²SCAN+rVV10": {"site_without_the_guest": {"neighbours": "12 Ru at a mean 2.65 Å", "Voronoi_volume_A3": 13.1}, "guest_to_neighbours_A": {"Ru": [2.54, 2.54, 2.58, 2.68, 2.68, 2.68, 2.71, 2.71, 2.71, 2.71, 2.71, 2.71]}, "guest_Voronoi_volume_A3": 13.3, "largest_move_of_the_host_A": 0.04, "guest_Bader_charge_e": 0.92, "guest_Hirshfeld_moment_muB": 0.0, "segregation_energy_eV": -0.31}}, {"form": "in place of Ru, 3.3 Å from the plane", "such_places_per_nm2": 3.66, "r²SCAN+rVV10": {"site_without_the_guest": {"neighbours": "12 Ru at a mean 2.65 Å", "Voronoi_volume_A3": 13.2}, "guest_to_neighbours_A": {"Ru": [2.56, 2.58, 2.6, 2.67, 2.67, 2.67, 2.7, 2.71, 2.71, 2.71, 2.72, 2.72]}, "guest_Voronoi_volume_A3": 13.4, "largest_move_of_the_host_A": 0.05, "guest_Bader_charge_e": 0.91, "guest_Hirshfeld_moment_muB": 0.0, "segregation_energy_eV": -0.31}}, {"form": "in place of Ru, 1.3 Å from the plane (the tightest site)", "such_places_per_nm2": 1.22, "r²SCAN+rVV10": {"site_without_the_guest": {"neighbours": "4 C at a mean 2.60 Å and 9 Ru at a mean 2.65 Å", "Voronoi_volume_A3": 12.8}, "guest_to_neighbours_A": {"C": [2.29, 2.7, 2.71, 2.71], "Ru": [2.55, 2.55, 2.55, 2.7, 2.7, 2.7, 2.71, 2.71, 2.71]}, "guest_Voronoi_volume_A3": 13.0, "largest_move_of_the_host_A": 0.08, "guest_Bader_charge_e": 0.87, "guest_Hirshfeld_moment_muB": 0.0, "segregation_energy_eV": -0.15}}, {"form": "in place of Ru, 1.3 Å from the plane (the roomiest site)", "such_places_per_nm2": 3.66, "r²SCAN+rVV10": {"site_without_the_guest": {"neighbours": "9 Ru at a mean 2.64 Å and 8 C at a mean 3.23 Å", "Voronoi_volume_A3": 14.4}, "guest_to_neighbours_A": {"Ru": [2.56, 2.57, 2.57, 2.7, 2.7, 2.71, 2.71, 2.72, 2.72], "C": [2.77, 2.87, 3.04, 3.14, 3.31, 3.35, 3.37]}, "guest_Voronoi_volume_A3": 14.4, "largest_move_of_the_host_A": 0.05, "guest_Bader_charge_e": 0.82, "guest_Hirshfeld_moment_muB": 0.0, "segregation_energy_eV": -0.11}}], "lowest_form": {"segregation_energy_eV": {"r²SCAN+rVV10": -0.37, "rev-vdW-DF2": -0.34, "RPBE+D4": -0.35}, "agreement": "The methods agree on the sign. In r²SCAN+rVV10, rev-vdW-DF2 and RPBE+D4 the interface binds the guest. They span 0.03 eV, or 8% of the largest."}, "cohesion": {"method": "The cell is parted between its two materials by 13 Å of vacuum, with a dipole correction, and relaxed. The change in the work of separation is the guest's energy on the faces less that in its lowest form at the interface (Rice and Wang's measure), so a positive one strengthens it and a negative one embrittles it. This is ideal brittle parting, with no plasticity, and it matters only as far as the guest gathers there. r²SCAN+rVV10 relaxed 5 of the potential's forms on the faces. The two materials stay joined at the cell's second interface.", "lab_check": "This sort missed its lab check, of the sign of a guest's effect on adhesion. With the guest in the lowest form that counted on either face, r²SCAN (in some cases r²SCAN+rVV10) had the right sign in 12 of 13 cases where it lowers a measured adhesion, and in 6 of 11 where it raises one (3 of 11 before we found values on oxides' faces unsound, and stopped counting them). With the guest kept on the wire's face those were 9 of 13 and 9 of 11. Most of the measurements are loose, and a bare face can be far more reactive than a real one.", "doubts": ["Some of these results are doubtful; see the notes after them."], "with_the_guest_on_the_face_of_the_wire": {"form": "in place of Ru, 2.0 Å beneath the outermost plane of the face of Ru", "r²SCAN+rVV10": {"site_without_the_guest": {"neighbours": "12 Ru at a mean 2.65 Å", "Voronoi_volume_A3": 13.1}, "guest_to_neighbours_A": {"Ru": [2.56, 2.56, 2.56, 2.68, 2.68, 2.68, 2.71, 2.71, 2.71, 2.71, 2.71, 2.71]}, "guest_Voronoi_volume_A3": 13.3, "largest_move_of_the_host_A": 0.11, "guest_Bader_charge_e": 0.92, "guest_Hirshfeld_moment_muB": 0.0, "change_in_work_function_eV": -0.06, "segregation_energy_eV": -0.33}, "rev-vdW-DF2": {"guest_Hirshfeld_moment_muB": 0.0}, "RPBE+D4": {"guest_Hirshfeld_moment_muB": 0.0}, "change_in_work_of_separation_eV_per_guest": {"r²SCAN+rVV10": 0.04, "rev-vdW-DF2": 0.04, "RPBE+D4": 0.06}, "at_this_coverage": {"r²SCAN+rVV10": {"J_m2": 0.01, "percent_of_the_clean_work": 1.1}}, "agreement": "In RPBE+D4 it raises the work of separation of the interface. In r²SCAN+rVV10 and rev-vdW-DF2 the value is within 0.05 eV of zero. They span 0.02 eV, or 33% of the largest."}, "with_the_guest_on_the_face_of_the_other_material": {"form": "added, 2.6 Å beyond the outermost plane of the face of C", "r²SCAN+rVV10": {"guest_to_neighbours_A": {"C": [2.53, 2.91, 2.91, 2.94]}, "largest_move_of_the_host_A": 0.1, "guest_Bader_charge_e": 0.26, "guest_Hirshfeld_moment_muB": 5.35, "change_in_work_function_eV": 0.15, "segregation_energy_eV": 5.86}, "rev-vdW-DF2": {"guest_Hirshfeld_moment_muB": 5.27}, "RPBE+D4": {"guest_Hirshfeld_moment_muB": 5.29}, "change_in_work_of_separation_eV_per_guest": {"r²SCAN+rVV10": 6.23, "rev-vdW-DF2": 6.94, "RPBE+D4": 6.54}, "at_this_coverage": {"r²SCAN+rVV10": {"J_m2": 1.22, "percent_of_the_clean_work": 169.3}}, "agreement": "The methods agree on the sign. In r²SCAN+rVV10, rev-vdW-DF2 and RPBE+D4 it raises the work of this parting, which isn't the easiest. They span 0.71 eV, or 10% of the largest."}, "notes_on_the_results": {"doubts": ["In RPBE+D4, on the faces, the program questioned a state or an energy (dispersion_reference_change)."]}}, "structure": {"about": "The lowest form at the interface, relaxed in r²SCAN+rVV10, in Å, from the guest outwards. The interface is normal to z.", "cell": [[9.439, 2.335, 0.0], [-6.742, 7.006, 0.0], [-5.394, 1.557, 21.679]], "atoms": "Mo 0.00 0.00 0.00; Ru -0.02 1.58 2.03; Ru 1.38 -0.77 2.03; Ru -1.36 -0.81 2.03; Ru 1.36 -0.79 -2.15; Ru -1.36 -0.78 -2.15; Ru 0.00 1.57 -2.15; Ru 1.35 -2.35 -0.02; Ru -2.71 0.01 -0.02; Ru 1.36 2.34 -0.02; Ru 2.71 0.01 -0.02; Ru -1.35 -2.35 -0.02; Ru -1.36 2.34 -0.03; Ru 2.70 1.56 2.07; Ru -2.70 1.56 2.08; Ru -0.01 -3.12 2.08; Ru 0.00 -3.11 -2.15; Ru 2.69 1.56 -2.15; Ru -2.69 1.55 -2.15; Ru 0.00 0.00 -4.27; C -1.35 0.39 4.27; C 1.01 0.97 4.27; C 0.34 -1.37 4.28; C -0.33 1.39 4.30; C 1.37 -0.41 4.30; C -1.03 -0.98 4.30; Ru 1.35 3.88 2.04; Ru 2.69 -3.11 2.04; Ru -4.04 -0.77 2.04; Ru -1.36 3.91 2.00; Ru -2.70 -3.13 2.00; Ru 4.06 -0.78 2.00; Ru 2.69 -3.11 -2.15; Ru -4.05 -0.77 -2.15; Ru 4.04 -0.77 -2.15; Ru 1.35 3.89 -2.15; Ru -4.03 2.33 -0.02; Ru 4.04 -2.33 -0.01; Ru -1.34 -2.34 -4.29; Ru -1.35 2.34 -4.29; Ru 2.70 0.01 -4.29; Ru -2.70 0.00 -4.29; Ru 1.35 -2.34 -4.30; Ru 1.35 2.34 -4.29; C -2.70 0.78 4.29; C 2.03 1.94 4.29; C 0.67 -2.73 4.29; Ru 5.40 0.00 -0.01; Ru -5.40 -0.01 -0.02; C -0.67 2.74 4.62; C 2.71 -0.79 4.63; C -2.04 -1.95 4.63; C -3.01 2.15 4.38; C 3.37 1.53 4.39; C 1.66 3.33 4.38; C -3.71 -0.23 4.38; C -0.36 -3.69 4.39; C 2.05 -3.11 4.38; Ru -5.39 1.56 1.99; C -2.01 3.12 4.68; C 3.71 0.17 4.68; C -1.70 -3.30 4.69; C 0.34 3.71 4.70; C -3.38 -1.57 4.70; C 3.05 -2.15 4.70; Ru -5.39 1.56 -2.15; Ru 0.00 -4.67 -4.28; Ru -4.05 2.34 -4.28; Ru 4.04 -2.33 -4.29; Ru 4.05 2.34 -4.28; Ru 5.39 -3.12 -2.15; Ru 1.35 -0.78 -6.41; Ru -1.35 -0.78 -6.42; Ru 0.00 1.56 -6.41; C -4.37 2.54 4.31; C -5.05 0.17 4.31; Ru 5.40 0.00 -4.29; C -5.39 1.56 4.21; C 5.05 -0.20 4.89; C 4.39 -2.54 4.89; Ru 6.75 -0.78 -2.16; Ru 0.00 -3.11 -6.42; Ru -2.70 1.56 -6.41; Ru 2.70 1.56 -6.42; Ru 6.74 -2.34 -0.01; Ru -6.75 2.35 -0.02; C 5.39 -1.56 5.01; Ru 4.05 -0.78 -6.42; Ru 2.70 -3.11 -6.42; C 0.00 0.00 7.69; C -1.01 -0.97 7.74; C -0.34 1.36 7.74; C 1.35 -0.39 7.74; C -2.36 -0.59 7.79; C -1.68 1.75 7.79; C -0.67 -2.33 7.79; C 0.67 2.34 7.79; C 1.69 -1.75 7.79; C 2.36 0.59 7.79; C -6.76 1.95 4.32; C -2.69 0.78 7.77; C 0.68 -2.72 7.77; C 2.02 1.95 7.77; Ru 6.74 -2.34 -4.29; Ru 5.39 1.56 -6.42; Ru -5.39 1.56 -6.42; Ru 0.00 0.00 -8.54; C 6.74 -1.94 4.89; C -1.68 -3.31 7.90; C -2.02 3.11 7.90; C -3.37 -1.56 7.90; C 0.34 3.69 7.90; C 3.71 0.20 7.90; C 3.03 -2.14 7.90; C -4.04 1.17 7.80; Ru 5.39 -3.11 -6.42; Ru -1.34 -2.34 -8.55; Ru -1.35 2.33 -8.55; Ru 2.70 0.00 -8.55; Ru -2.69 0.00 -8.55; Ru 1.35 -2.33 -8.55; Ru 1.35 2.33 -8.55; C -3.03 -2.92 7.98; C -1.01 4.08 7.98; C 4.04 -1.17 7.98; C -3.37 3.50 7.89; C -4.72 -1.17 7.89; C -4.38 2.53 7.81; C -5.06 0.19 7.81; Ru 6.74 -0.78 -6.42; Ru 4.04 -2.34 -8.55; Ru 4.05 2.34 -8.56; C 5.40 -1.56 8.04; C -5.73 2.92 7.80; Ru 5.40 0.00 -8.55; C -6.40 0.58 7.80; Ru 2.70 -4.67 -8.56; C -6.74 1.95 7.81; Ru -1.34 -0.78 -10.59; Ru -0.01 1.55 -10.59; Ru 1.35 -0.77 -10.59; Ru 8.09 -3.11 -6.42; Ru -2.69 1.56 -10.60; Ru 0.00 -3.11 -10.60; Ru 2.70 1.55 -10.60; Ru 6.74 -2.34 -8.55; Ru 4.05 -0.78 -10.59; Ru 2.70 -3.10 -10.59; C -8.09 2.34 7.89; Ru 5.41 1.55 -10.59; Ru -5.39 1.56 -10.61; Ru 5.39 -3.11 -10.59; Ru 6.75 -0.78 -10.59; Ru 9.44 -2.34 -8.56; Ru 8.08 -3.12 -10.59"}, "notes_on_the_results": {"doubts": ["In RPBE+D4, at the interface, the program questioned a state or an energy (dispersion_reference_change)."]}, "run_times": ["r²SCAN+rVV10 stresses of the perfect crystal, for its lattice, in the DFT code (2 atoms): 25 s on 16 vCPUs (AMD EPYC).", "relaxations with the learned potential PET-MAD, which propose the guest's sites, 3 runs (96 to 155 atoms): 148 to 294 s each on 16 vCPUs (AMD EPYC).", "r²SCAN+rVV10 relaxation, 19 runs (96 to 156 atoms): 114 to 4,263 s each on 8 vCPUs (AMD EPYC, Intel Xeon).", "r²SCAN+rVV10 single point, with a search for lower electronic states, in the DFT code, 2 runs (96 atoms): 807 to 984 s each on 8 vCPUs (AMD EPYC, Intel Xeon).", "rev-vdW-DF2 stresses of the perfect crystal, for its lattice, in the DFT code (2 atoms): 16 s on 16 vCPUs (AMD EPYC).", "rev-vdW-DF2 single point, with a search for lower electronic states, in the DFT code, 2 runs (96 atoms): 487 to 1,116 s each on 8 vCPUs (AMD EPYC, Intel Xeon).", "RPBE+D4 stresses of the perfect crystal, for its lattice, in the DFT code (2 atoms): 14 s on 16 vCPUs (AMD EPYC).", "RPBE+D4 single point, with a search for lower electronic states, in the DFT code, 2 runs (96 atoms): 320 to 3,019 s each on 8 vCPUs (AMD EPYC, Intel Xeon).", "r²SCAN+rVV10 single point, with a search for lower electronic states, in the DFT code, 8 runs (155 atoms): 653 to 2,239 s each on 16 vCPUs (AMD EPYC, Intel Xeon).", "rev-vdW-DF2 single point, with a search for lower electronic states, in the DFT code (155 atoms): 3,675 s on 16 vCPUs (Intel Xeon).", "rev-vdW-DF2 single point, with a search for lower electronic states, in the DFT code (155 atoms): 34 s on one H200.", "RPBE+D4 single point, with a search for lower electronic states, in the DFT code (155 atoms): 967 s on 16 vCPUs (Intel Xeon).", "RPBE+D4 single point, with a search for lower electronic states, in the DFT code (155 atoms): 34 s on one H200.", "r²SCAN+rVV10 relaxation (156 atoms): 95 s on one H100.", "r²SCAN+rVV10 single point, with a search for lower electronic states, in the DFT code (155 atoms): 67 s on one H200.", "r²SCAN+rVV10 single point, with a search for lower electronic states, in the DFT code, 2 runs (155 to 156 atoms): 41 to 52 s each on one H100.", "rev-vdW-DF2 single point, with a search for lower electronic states, in the DFT code, 3 runs (155 to 156 atoms): 29 s each on one H100.", "RPBE+D4 single point, with a search for lower electronic states, in the DFT code, 3 runs (155 to 156 atoms): 26 to 37 s each on one H100."]}